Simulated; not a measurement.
{"formula": "Sc3Pt2In3", "space_group": "P-62m", "property": "relaxed structure and formation energy", "method": {"name": "r²SCAN", "program": "dft", "known_error": "On alloys and other crystals with few anions or none in our tests, it missed measured formation enthalpies by 0.05 eV per atom and volumes by 1.5% on average. Its competing phases and elements may have used one too. Put on one zero, their energies agreed within 0.13 meV per atom in nine of ten, but about one magnetic run in fifty ended in another state."}, "notes": ["A learned potential took the relaxation's first steps, and DFT finished it. No distortion of lower symmetry was looked for, except any that an order of spins or orbitals brings, so the crystal may be unstable against one.", "The values with spin–orbit coupling rest on a further run, with no atom moved. All the others leave it out.", "The hull is built from a list of measured and predicted phases of these elements, in the same method. Most of those were relaxed by a learned potential and then loosely by DFT, which in a few left the potential's cell as it was.", "In our tests the cohesive energies of 22 transition metals missed by 0.4 eV per atom on average, and a compound carries its elements' errors in proportion.", "The states at the Fermi level are averaged over about 0.1 eV.", "The formation energy is relative to hcp Sc (ferromagnetic in r²SCAN, unlike the real metal; the moments lower that metal by about 40 meV per Sc atom), fcc Pt and tetragonal In.", "Our list of phases has no other structure of this formula, so none was compared."], "structure": {"cell": {"a": 7.465, "c": 3.355}, "sites": [["Sc", "3f", 0.4218, 0, 0], ["Pt", "2d", "1/3", "2/3", 0.5], ["In", "3g", 0.7664, 0, 0.5]], "relaxed_in": "r²SCAN", "before_relaxation": {"source": "a calculated one from the Open Quantum Materials Database", "space_group": "P-62m", "cell": {"a": 7.519, "c": 3.344}, "sites": [["Sc", "3f", 0.4201, 0, 0], ["Pt", "2d", "1/3", "2/3", 0.5], ["In", "3g", 0.766, 0, 0.5]]}}, "values": {"formation_energy_eV_per_atom": -0.959, "energy_above_hull_meV_per_atom": 0, "cohesive_energy_eV_per_atom": 4.79, "band_gap_eV": 0.0, "states_at_fermi_level_per_eV_per_atom": 0.56, "unenhanced_sommerfeld_coefficient_mJ_per_K2_per_mol_of_atoms": 1.31, "density_g_per_cm3": 8.92, "volume_Å3_per_atom": 20.24, "magnetic_order": "none", "formation_energy_with_spin_orbit_eV_per_atom": -0.953, "band_gap_with_spin_orbit_eV": 0.0, "states_at_fermi_level_with_spin_orbit_per_eV_per_atom": 0.53, "dimensions_of_bonding": 3, "is_polar": false, "nearest_neighbours_Å": {"Sc–Pt": 2.79, "Pt–In": 2.93}, "neighbours": {"Sc": "4 Pt at 2.79 Å, 6 In (2 at 3.07 and 4 at 3.21 Å) and 2 Sc at 3.36 Å", "Pt": "6 Sc at 2.79 Å and 3 In at 2.93 Å", "In": "2 Pt at 2.93 Å, 4 In (2 at 3.02 and 2 at 3.36 Å) and 6 Sc (2 at 3.07 and 4 at 3.21 Å)"}, "shortest_distances_of_other_pairs_Å": {"Pt–Pt": 3.36}, "lowest_mixture_of_other_formulas": [{"formula": "ScPtIn", "space_group": "P-62m", "share_of_atoms": 0.562, "formation_energy_eV_per_atom": -1.027, "structure_is_from": "the Materials Project"}, {"formula": "Sc11Pt4In9", "space_group": "Cmmm", "share_of_atoms": 0.375, "formation_energy_eV_per_atom": -0.869, "structure_is_from": "Alexandria"}, {"formula": "ScIn3", "space_group": "Pm-3m", "share_of_atoms": 0.062, "formation_energy_eV_per_atom": -0.396, "structure_is_from": "the Materials Project"}], "energy_above_that_mixture_meV_per_atom": -30}, "notes_on_the_results": {"notes": ["The relaxed crystal is itself among the listed phases, one from OQMD.", "No lower state came from starting with parallel or opposed spins."]}, "run_times": {"relaxation_and_ground_state": ["The learned potential PET-MAD, first guess at the structure, which DFT may not use (8 atoms): 9 s on 4 vCPUs (Intel Xeon).", "r²SCAN single point, 14 runs: from 6 s (8 atoms, 275 k-points, light settings) to 2.2 min (16 atoms, 198 k-points, spin-polarised, light settings) on 4 vCPUs, summing to 7.6 min.", "r²SCAN relaxation, 2 runs (8 atoms): 12 s (275 k-points, 5 steps) and 48 s (735 k-points, 4 steps) on 4 vCPUs.", "r²SCAN single point with band energies (8 atoms, 324 k-points, bands at 144 k-points): 21 s on 4 vCPUs (AMD EPYC 9R45).", "r²SCAN single point with density of states (8 atoms, 144 k-points, 1,152-point k-mesh for the density of states): 18 s on 4 vCPUs (Intel Xeon Platinum 8488C).", "r²SCAN+SOC single point with density of states (8 atoms, 144 k-points, 1,152-point k-mesh for the density of states): 2.7 min on 4 vCPUs (Intel Xeon Platinum 8259CL).", "Together these used 48 vCPU-minutes."]}}